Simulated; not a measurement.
{"formula": "Pb(OH)Br", "space_group": "Pnma", "property": "refractive index and optical absorption", "method": {"name": "r²SCAN with spin–orbit coupling, by independent particles, with the shift that would give HSE06's gap without the coupling, and without excitons, local fields or phonons", "program": "dft", "known_error": "In our tests it missed 15 measured gaps of compounds of Tl, Pb or Bi by 0.4 eV on average, mostly too low, and eight refractive indices were 4% too high."}, "notes": ["Each transition is smeared by 0.1 eV, which limits how well an onset is placed.", "In our tests on five halides of Tl or Pb, HSE06's gap with the coupling was 0.4 to 1.0 eV narrower than the measured one.", "The remaining notes are on the crystal's structure and ground state.", "The gap in r²SCAN is typically 20 to 30% too narrow, by our tests.", "With spin–orbit coupling a gap in r²SCAN is usually too narrow, so it needn't be nearer the real one than the gap without."], "values": {"refractive_index_at_long_wavelengths": 2.15, "electronic_permittivity": 4.63, "refractive_index_at_589_nm": 2.26, "refractive_index_at_589_nm_by_polarisation": {"along a": 2.21, "along b": 2.27, "along c": 2.31}, "birefringence_at_long_wavelengths": 0.082, "birefringence_at_589_nm": 0.105, "abbe_number": 14, "onset_of_direct_absorption_at_1_per_μm_eV": 3.78, "onset_above_band_gap_eV": 0.03, "onset_of_direct_absorption_at_10_per_μm_eV": 4.1, "direct_absorption_at_589_nm_per_μm": 0, "efficiency_of_an_ideal_solar_cell_0.5_μm_thick_by_direct_absorption_percent": 0.3}, "structure": {"cell": {"a": 7.447, "b": 4.11, "c": 10.078}, "sites": [["Pb", "4c", 0.1954, 0.25, 0.0822], ["O", "4c", 0.3794, 0.25, 0.4612], ["H", "4c", 0.3018, 0.25, 0.3842], ["Br", "4c", 0.4418, 0.25, 0.8187]], "relaxed_in": "r²SCAN", "starting_structure": "a calculated one from the Materials Project"}, "ground_state": {"method": "r²SCAN", "program": "dft", "energy_above_hull_meV_per_atom": 0, "magnetic_order": "none"}, "notes_on_the_results": {"notes": ["Every transition is moved up by 0.51 eV, which without the coupling would make the least direct gap 4.16 eV, as in HSE06. The coupling narrows r²SCAN's least direct gap by 0.38 eV, to 3.27 eV, which the shift makes 3.78 eV. It narrows r²SCAN's band gap by 0.36 eV, and the same change turns the 4.11 eV in HSE06 into 3.75 eV.", "Some polarisation reaches 1 per μm at 3.78 eV, and at 3.88 eV all of them do, a spread of 0.10 eV. By axis, it is first reached at 3.81 eV along a, 3.88 eV along b and 3.78 eV along c.", "Up to 11 eV, the mean ε₂, smoothed, has a peak of 8.2 at 5.0 eV.", "Without the coupling, by the same functional and shift, absorption would reach 1 per μm at 4.16 eV, which is 0.05 eV above its band gap of 4.11 eV; the spread between polarisations would be 0.32 eV; the index at 589 nm would be 2.23; the Abbe number would be 18.4; a film's efficiency would be 0.0%."]}, "run_times": {"this_property": ["r²SCAN single point, 2 runs (16 atoms): 6 s (36 k-points) and 10 s (120 k-points) on 4 vCPUs (AMD EPYC).", "HSE06 single point with band energies (16 atoms, 30 k-points, bands at 7 k-points): 18 s on 16 vCPUs (AMD EPYC).", "r²SCAN+SOC single point with band energies (16 atoms, 36 k-points, with a search for the band edges over many further k-points): 11 s on 16 vCPUs (AMD EPYC).", "r²SCAN+SOC single point with independent-particle optics (16 atoms, 72 k-points, 1,944-point k-mesh for the optics, 122 empty bands): 46 min on 16 vCPUs (Intel Xeon).", "r²SCAN single point with independent-particle optics (16 atoms, 72 k-points, 1,944-point k-mesh for the optics, 61 empty bands): 2.5 min on 16 vCPUs (AMD EPYC).", "r²SCAN single point with independent-particle optics (16 atoms, 60 k-points, 61 empty bands): 3.2 min on 4 vCPUs (AMD EPYC).", "Together these used 13 vCPU-hours."]}}